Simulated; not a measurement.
{"formula": "Ag3NSeO3", "space_group": "R3c", "property": "Seebeck coefficient against doping and temperature", "of": {"carriers": "holes"}, "method": {"name": "Boltzmann equation at a constant relaxation time, on r²SCAN's bands with spin–orbit coupling", "program": "The DFT code and BoltzTraP2 26.3.1", "known_error": "In our tests on 18 doped crystals with gaps under 1 eV in r²SCAN, it missed 76 measured coefficients by 24 μV/K in the median, and nine in ten by under 100."}, "notes": ["BoltzTraP2 interpolated the bands from 129 k-points that symmetry leaves distinct, and misses further points near the edges by about 1 meV.", "Each mass is that of one parabolic band with as many holes and the same conductivity or Seebeck coefficient. Those are of the holes alone, and count the undoped crystal's own among them.", "The values without an axis are for grains of all orientations side by side.", "While one sign of carrier conducts, the coefficient depends on how the relaxation time changes with energy, and not on its length. The second set of values has scattering in proportion to the density of states, which in doped crystals missed measurements by more, nearly always falling short, and sometimes had the wrong sign.", "Doping only moves the Fermi level in the static crystal's bands, which is crude at 10²¹ per cm³. Phonon drag and polarons are left out, and whether the crystal can be so doped or so heated isn't calculated.", "The remaining notes are on the crystal's structure and ground state.", "r²SCAN puts Cu's and Ag's filled d levels too high, so such a compound's gap is typically 0.8 to 1.5 eV too narrow, and can close."], "caution": "Some of these results are doubtful; see the notes after them.", "values": {"net_doping_per_cm3": [1e+18, 1e+19, 1e+20, 1e+21], "seebeck_coefficient_microvolt_per_K": {"300 K": [724, 525, 328, 139], "600 K": [774, 583, 384, 186], "900 K": [-245, 536, 417, 219]}, "seebeck_coefficient_with_scattering_by_density_of_states_microvolt_per_K": {"300 K": [671, 473, 279, 114], "600 K": [473, 553, 359, 166], "900 K": [-545, -349, 366, 203]}, "seebeck_coefficient_by_axis_microvolt_per_K": {"a": {"300 K": [723, 525, 328, 138], "600 K": [770, 580, 382, 183], "900 K": [-312, 512, 415, 218]}, "c": {"300 K": [724, 526, 329, 140], "600 K": [779, 585, 387, 189], "900 K": [-107, 566, 418, 221]}}, "conductivity_over_relaxation_time_1e18_per_ohm_m_s": {"300 K": [0.011, 0.11, 1.1, 9.7], "600 K": [0.0081, 0.08, 0.8, 7.3], "900 K": [0.035, 0.066, 0.62, 5.7]}, "conductivity_over_relaxation_time_by_axis_1e18_per_ohm_m_s": {"a": {"300 K": [0.0092, 0.092, 0.91, 8.1], "600 K": [0.0067, 0.067, 0.66, 6.0], "900 K": [0.035, 0.055, 0.51, 4.7]}, "c": {"300 K": [0.015, 0.15, 1.4, 13], "600 K": [0.011, 0.11, 1.1, 9.8], "900 K": [0.034, 0.088, 0.84, 7.8]}}, "undoped_seebeck_coefficient_microvolt_per_K": {"600 K": -573, "900 K": -417}, "undoped_seebeck_coefficient_with_scattering_by_density_of_states_microvolt_per_K": {"600 K": -757, "900 K": -503}, "undoped_seebeck_coefficient_by_axis_microvolt_per_K": {"a": {"600 K": -623, "900 K": -446}, "c": {"600 K": -455, "900 K": -347}}, "undoped_conductivity_over_relaxation_time_1e18_per_ohm_m_s": {"600 K": 0.0015, "900 K": 0.051}, "undoped_conductivity_over_relaxation_time_by_axis_1e18_per_ohm_m_s": {"a": {"600 K": 0.0016, "900 K": 0.054}, "c": {"600 K": 0.0013, "900 K": 0.046}}, "undoped_carriers_of_each_sign_per_cm3": {"600 K": 2.3e+16, "900 K": 8.3e+17}, "fermi_level_below_the_valence_band_top_eV": {"300 K": [-0.16, -0.1, -0.04, 0.04], "600 K": [-0.37, -0.25, -0.13, 0.0], "900 K": [-0.57, -0.42, -0.24, -0.05]}, "conductivity_mass_in_electron_masses": {"300 K": [2.6, 2.6, 2.6, 2.9], "600 K": [3.5, 3.5, 3.5, 3.9], "900 K": [4.5, 4.5, 4.6, 4.9]}, "seebeck_mass_in_electron_masses": {"300 K": [5.9, 5.9, 5.9, 5.5], "600 K": [4.6, 4.6, 4.6, 4.2], "900 K": [4.0, 4.0, 4.0, 3.8]}, "highest_power_factor_over_relaxation_time_1e10_W_per_m_K2_s": {"300 K": 20, "600 K": 25, "900 K": 28}, "doping_at_that_power_factor_per_cm3": {"300 K": 6e+20, "600 K": 1e+21, "900 K": 1e+21}, "seebeck_coefficient_at_that_power_factor_microvolt_per_K": {"300 K": 176, "600 K": 189, "900 K": 219}, "gap_of_these_bands_eV": 0.93}, "structure": {"cell": {"a": 8.462, "c": 11.555}, "sites": [["Ag", "18b", 0.0609, 0.2614, 0], ["N", "6a", 0, 0, 0.068], ["Se", "6a", 0, 0, 0.2174], ["O", "18b", 0.0733, 0.2086, 0.2726]], "relaxed_in": "r²SCAN", "starting_structure": "a measured one from the Crystallography Open Database"}, "ground_state": {"method": "r²SCAN", "program": "dft", "energy_above_hull_meV_per_atom": 327, "magnetic_order": "none"}, "notes_on_the_results": {"notes": ["The undoped crystal's own electrons and holes change the coefficient by 10 μV/K or more up to 10¹⁹ per cm³ at 900 K, and the second set's often at heavier doping and lower temperature too. Those values, of which some even have their sign reversed, hang on the gap, and on giving electrons and holes the same relaxation time. r²SCAN usually makes a gap too narrow. HSE06 gives these bands a gap of 1.84 eV.", "The bands have a gap of 0.93 eV, against a gap of 0.94 eV without spin–orbit coupling.", "Within 0.3 eV of their top, the valence bands have maxima at the zone-boundary point k = (0, 0.5, 1) (3 valleys), at a point near k = (0, 0, 0.5) (2 valleys, with one spin, 0.16 eV lower) and at Γ (one valley, with one spin, 0.17 eV lower). Here k is in the reciprocal axes of the conventional cell. Valleys with a barrier of under 15 meV between them count as one. Where the coupling parts the spins, a valley that is named for a point may lie beside it.", "The undoped values hang on the gap, and the coefficient above all on the assumption that electrons and holes have the same relaxation time. At 600 K they hold only for a perfect crystal, since a real one's defects can outnumber so few carriers. At 600 K the coefficient can be tens of μV/K off, since the sums count no state over 18 kT from the Fermi level. At 300 K the gap is too wide for the sums to give them.", "The highest power factor is sought among the dopings of 10¹⁷ to 10²¹ per cm³ that give the coefficient the carriers' own sign, and leave the Fermi level within 0.5 eV of the gap. At 900 K it is still rising at one of those limits."]}, "run_times": {"this_property": ["r²SCAN+SOC single point with band energies, 3 runs (16 atoms, 108 k-points): from 29 s (bands at 16 k-points) to 84 s (bands at 123 k-points) on 16 vCPUs (AMD EPYC), summing to 2.5 min.", "BoltzTraP2, band interpolation and Boltzmann transport (16 atoms, 14 bands, 129 irreducible k-points): 4 s on 4 vCPUs (AMD EPYC).", "BoltzTraP2, band interpolation and search for valleys (16 atoms, 14 bands, 129 irreducible k-points): 2 s on 4 vCPUs (AMD EPYC).", "Together these used 40 vCPU-minutes."]}}